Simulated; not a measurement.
{"series": "The size of Y on a site of Al in metals", "what_changes": "the host", "about": "These values are gathered from the members' own records, and the series may have further members that aren't given here. A pair of members is compared in the methods that have both. The methods disagree on it if two put it in opposite orders, each by more than any stated margin, and it's otherwise too close to tell if one is within that margin. Signs are counted likewise. A percentage is null where the mean size is within the margin. Agreement between methods doesn't show that they're right.", "quantities": [{"quantity": "the relaxation volume, in Å³", "methods_and_checks": ["Plane-wave PAW DFT, from supercells' stresses, with each method on its own lattice. On about 4×4×4 k-points the main method (PBEsol, or RPBE in Fe, Co and Ni) missed 63 measured volumes of solutes and vacancies in elemental metals by just over 25% of their mean size on average, with every clear sign right, which narrowly fails a mark that was set beforehand. It was worst in iron and for both vacancies that were checked, whose contractions came out about twice the measured ones. No compound was checked. The series' departures from straight lines depend on the k-mesh, and are unsure."], "members": [{"member": "B2 NiAl", "PBEsol": 13.9, "r²SCAN": 14.8, "RPBE": 15.6}, {"member": "B2 RuAl", "PBEsol": 11.4, "r²SCAN": 12.3, "RPBE": 12.9}, {"member": "L1₂ Al3Sc", "PBEsol": 19.1, "r²SCAN": 20.1, "RPBE": 21.4}, {"member": "θ-phase CuAl2", "PBEsol": 13.0, "r²SCAN": 15.3, "RPBE": 14.8}], "agreement": {"margin": 0.7, "all methods": {"on_each_member's_sign": {"agree": 4, "disagree": 0}, "on_each_pair's_order": {"agree": 5, "disagree": 0, "too_close_to_tell": 1}}, "r²SCAN against PBEsol": {"on_each_member's_sign": {"agree": 4, "disagree": 0}, "on_each_pair's_order": {"agree": 5, "disagree": 0, "too_close_to_tell": 1}, "mean_difference": 1.28, "mean_absolute_difference_as_percent_of_the_mean_size": 8.9, "mean_absolute_difference_in_changes_between_members_as_percent_of_their_mean_size": 17.9}, "RPBE against PBEsol": {"on_each_member's_sign": {"agree": 4, "disagree": 0}, "on_each_pair's_order": {"agree": 6, "disagree": 0}, "mean_difference": 1.82, "mean_absolute_difference_as_percent_of_the_mean_size": 12.7, "mean_absolute_difference_in_changes_between_members_as_percent_of_their_mean_size": 10.4}}}]}